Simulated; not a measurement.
{"formula": "HfZrTiNi3PdAs4", "space_group": "Pm", "property": "relaxed structure and formation energy", "method": {"name": "r²SCAN", "program": "dft", "known_error": "On compounds other than oxides and halides in our tests, it missed measured formation enthalpies by 0.06 eV per atom and volumes by 1.6% on average. Its competing phases and elements may have used any of our builds. Put on one zero, their energies agreed within 0.13 meV per atom in nine of ten, but about one magnetic run in fifty ended in another state."}, "notes": ["A learned potential took the relaxation's first steps, and DFT finished it. No distortion of lower symmetry was looked for, except any that an order of spins or orbitals brings, so the crystal may be unstable against one.", "The values with spin–orbit coupling rest on a further run, with no atom moved. All the others leave it out.", "The hull is built from a list of measured and predicted phases of these elements, in the same method. Most of those were relaxed by a learned potential and then loosely by DFT, which in a few left the potential's cell as it was.", "In our tests the cohesive energies of 22 transition metals missed by 0.4 eV per atom on average, and a compound carries its elements' errors in proportion.", "The states at the Fermi level are averaged over about 0.1 eV.", "A label such as Ni1 counts that element's sites, in the structure's order.", "The formation energy is relative to hcp Hf, ω-Zr (lower in r²SCAN than its usual form), ω-Ti (lower in r²SCAN than its usual form), ferromagnetic fcc Ni, fcc Pd (ferromagnetic in r²SCAN, unlike the real metal; the moments lower that metal by about 10 meV per Pd atom) and black As (not its usual form).", "Our list of phases has no other structure of this formula, so none was compared."], "structure": {"cell": {"a": 6.349, "b": 3.775, "c": 7.299, "beta": 90.77}, "sites": [["Hf", "1a", 0, 0, 0], ["Zr", "1b", 0.0663, 0.5, 0.3736], ["Ti", "1b", 0.5582, 0.5, 0.5093], ["Ni", "1a", 0.3796, 0, 0.2507], ["Ni", "1b", 0.1612, 0.5, 0.7521], ["Ni", "1b", 0.6675, 0.5, 0.1321], ["Pd", "1a", 0.8928, 0, 0.6297], ["As", "1a", 0.3001, 0, 0.5844], ["As", "1a", 0.7534, 0, 0.3058], ["As", "1b", 0.3015, 0.5, 0.0573], ["As", "1b", 0.7435, 0.5, 0.8205]], "relaxed_in": "r²SCAN", "before_relaxation": {"source": "a calculated one from the Open Quantum Materials Database", "space_group": "Pm", "cell": {"a": 6.372, "b": 3.786, "c": 7.364, "beta": 90.54}, "sites": [["Hf", "1a", 0, 0, 0], ["Zr", "1b", 0.0675, 0.5, 0.3732], ["Ti", "1b", 0.5592, 0.5, 0.5081], ["Ni", "1a", 0.3796, 0, 0.2496], ["Ni", "1b", 0.1625, 0.5, 0.7531], ["Ni", "1b", 0.6704, 0.5, 0.1323], ["Pd", "1a", 0.8917, 0, 0.6321], ["As", "1a", 0.3006, 0, 0.5843], ["As", "1a", 0.7551, 0, 0.307], ["As", "1b", 0.3021, 0.5, 0.0572], ["As", "1b", 0.7382, 0.5, 0.8201]]}}, "values": {"formation_energy_eV_per_atom": -0.799, "energy_above_hull_meV_per_atom": 36, "cohesive_energy_eV_per_atom": 5.01, "band_gap_eV": 0.0, "states_at_fermi_level_per_eV_per_atom": 0.14, "unenhanced_sommerfeld_coefficient_mJ_per_K2_per_mol_of_atoms": 0.34, "density_g_per_cm3": 8.54, "volume_Å3_per_atom": 15.9, "magnetic_order": "none", "formation_energy_with_spin_orbit_eV_per_atom": -0.798, "band_gap_with_spin_orbit_eV": 0.0, "states_at_fermi_level_with_spin_orbit_per_eV_per_atom": 0.15, "dimensions_of_bonding": 3, "is_polar": true, "nearest_neighbours_Å": {"Ni–As": 2.33, "Pd–As": 2.51, "Ti–As": 2.54, "Hf–As": 2.72, "Zr–As": 2.77}, "neighbours": {"Hf": "5 As (2 at 2.72, 1 at 2.74 and 2 at 2.81 Å), 1 Pd at 2.78 Å, 5 Ni (2 at 2.82, 2 at 3.00 and 1 at 3.01 Å) and 2 Zr at 3.34 Å [1 more As at 3.60 Å]", "Zr": "5 As (1 at 2.77, 2 at 2.78 and 2 at 2.84 Å), 4 Ni (1 at 2.82, 2 at 2.89 and 1 at 3.07 Å), 2 Pd at 2.89 Å, 2 Ti at 3.26 and 3.39 Å and 2 Hf at 3.34 Å", "Ti": "5 As (1 at 2.54, 2 at 2.56 and 2 at 2.71 Å), 4 Ni (1 at 2.85, 2 at 2.89 and 1 at 3.10 Å), 2 Pd at 2.97 Å and 2 Zr at 3.26 and 3.39 Å [1 more As at 3.66 Å]", "Ni1": "4 As (3 at 2.40 and 1 at 2.49 Å), 2 Ni at 2.77 Å, 2 Ti at 2.89 Å, 2 Zr at 2.89 Å and 1 Hf at 3.01 Å", "Ni2": "4 As (1 at 2.39, 2 at 2.42 and 1 at 2.71 Å), 2 Pd at 2.69 Å, 2 Hf at 2.82 Å, 1 Zr at 2.82 Å and 1 Ti at 3.10 Å [NiAs₄ tetrahedron, uneven bonds, angles 101 to 117°]", "Ni3": "4 As (3 at 2.33 and 1 at 2.38 Å), 2 Ni at 2.77 Å, 1 Ti at 2.85 Å, 2 Hf at 3.00 Å and 1 Zr at 3.07 Å", "Pd": "4 As (1 at 2.51, 2 at 2.54 and 1 at 2.61 Å), 2 Ni at 2.69 Å, 1 Hf at 2.78 Å, 2 Zr at 2.89 Å and 2 Ti at 2.97 Å [PdAs₄ tetrahedron, angles 96 to 117°]", "As1": "3 Ni (2 at 2.42 and 1 at 2.49 Å), 2 Ti at 2.56 Å, 1 Pd at 2.61 Å and 2 Zr at 2.84 Å", "As2": "3 Ni (2 at 2.33 and 1 at 2.40 Å), 1 Pd at 2.51 Å, 2 Ti at 2.71 Å, 1 Hf at 2.74 Å and 2 Zr at 2.78 Å", "As3": "4 Ni (1 at 2.38, 1 at 2.39 and 2 at 2.40 Å), 2 Hf at 2.72 Å and 1 Zr at 2.77 Å", "As4": "2 Ni at 2.33 and 2.71 Å, 2 Pd at 2.54 Å, 1 Ti at 2.54 Å and 2 Hf at 2.81 Å"}, "shortest_distances_of_other_pairs_Å": {"Hf–Hf": 3.77, "Zr–Zr": 3.77, "Ti–Ti": 3.77, "Pd–Pd": 3.77}, "lowest_mixture_of_other_formulas": [{"formula": "Ti3Ni4As4", "space_group": "Pm", "share_of_atoms": 0.333, "formation_energy_eV_per_atom": -0.76, "structure_is_from": "OQMD"}, {"formula": "Zr2Ni3As3", "space_group": "Pnma", "share_of_atoms": 0.327, "formation_energy_eV_per_atom": -0.861, "structure_is_from": "OQMD"}, {"formula": "Hf3Pd4As4", "space_group": "Pm", "share_of_atoms": 0.191, "formation_energy_eV_per_atom": -0.847, "structure_is_from": "OQMD"}, {"formula": "Hf3Ni3As4", "space_group": "I-43d", "share_of_atoms": 0.096, "formation_energy_eV_per_atom": -0.851, "structure_is_from": "Alexandria"}, {"formula": "HfPd3", "space_group": "P6_3/mmc", "share_of_atoms": 0.029, "formation_energy_eV_per_atom": -0.881, "structure_is_from": "the Materials Project"}, {"formula": "HfZr3As4", "space_group": "P3m1", "share_of_atoms": 0.024, "formation_energy_eV_per_atom": -1.288, "structure_is_from": "OQMD"}], "energy_above_that_mixture_meV_per_atom": 36}, "notes_on_the_results": {"notes": ["Through its 5 As, Hf shares edges with 2 Hf, 2 Zr, 5 Ni and 1 Pd, and corners with 4 Ti, 5 Ni and 3 Pd. Through its 5 As, Zr shares edges with 2 Hf, 2 Zr, 2 Ti, 4 Ni and 2 Pd, and corners with 4 Ti and 8 Ni. Through its 5 As, Ti shares edges with 2 Zr, 2 Ti, 4 Ni and 2 Pd, and corners with 4 Hf, 4 Zr, 6 Ni and 2 Pd. Through its 4 As, Ni1 shares edges with 1 Hf, 2 Zr, 2 Ti and 2 Ni, and corners with 3 Hf, 2 Zr, 6 Ni (Ni–As–Ni 103 to 128°) and 2 Pd. Through its 4 As, Ni2 shares edges with 2 Hf, 1 Zr, 1 Ti and 2 Pd, and corners with 3 Zr, 3 Ti and 8 Ni (Ni–As–Ni 102 to 128°). Through its 4 As, Ni3 shares edges with 2 Hf, 1 Zr, 1 Ti and 2 Ni, and corners with 2 Hf, 3 Zr, 3 Ti, 4 Ni (Ni–As–Ni 108 to 124°) and 4 Pd. Through its 4 As, Pd shares edges with 1 Hf, 2 Zr, 2 Ti and 2 Ni, and corners with 3 Hf, 2 Ti, 6 Ni and 2 Pd (Pd–As–Pd 96°).", "No lower state came from starting with parallel or opposed spins.", "It has no gap, as the valence and conduction bands overlap, by at least 0.25 eV.", "With spin–orbit coupling it has no gap, as the valence and conduction bands overlap by at least 0.23 eV. Without it there is none, as they overlap by at least 0.25 eV. The two overlaps come from different k-points, so a change in them needn't all be the coupling's."]}, "run_times": {"relaxation_and_ground_state": ["The learned potential PET-OMat, first guess at the structure, which DFT may not use (11 atoms): 10 s on 4 vCPUs (AMD EPYC).", "r²SCAN single point, 4 runs (11 atoms): from 35 s (180 k-points, light settings) to 51 s (48 k-points, spin-polarised) on 4 vCPUs (Intel Xeon), summing to 2.7 min.", "r²SCAN single point, 8 runs: from 12 s (11 atoms, 192 k-points, spin-polarised, light settings) to 65 s (22 atoms, 96 k-points, spin-polarised, light settings) on 16 vCPUs, summing to 4.9 min.", "r²SCAN relaxation (11 atoms, 216 k-points, 6 steps): 20 s on 16 vCPUs (AMD EPYC).", "r²SCAN single point with band energies, 3 runs (11 atoms, 252 k-points): from 12 s (bands at 35 k-points) to 55 s (bands at 1,148 k-points) on 16 vCPUs (AMD EPYC), summing to 97 s.", "r²SCAN single point with density of states (11 atoms, 96 k-points, 768-point k-mesh for the density of states): 13 s on 16 vCPUs (AMD EPYC).", "r²SCAN+SOC single point with density of states (11 atoms, 96 k-points, 768-point k-mesh for the density of states): 56 s on 16 vCPUs (AMD EPYC).", "r²SCAN+SOC single point with band energies (11 atoms, 96 k-points, bands at 13 k-points): 43 s on 16 vCPUs (Intel Xeon).", "Together these used 2.5 vCPU-hours."]}}